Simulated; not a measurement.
{"formula": "LiTaOsSn", "space_group": "F-43m", "property": "elastic stiffness", "method": {"name": "r²SCAN, from the stresses under strains of about 1% with the atoms relaxed, at 0 K", "program": "dft", "known_error": "In our tests of r²SCAN on semiconductors and insulators without moments, the bulk modulus was typically 6% from the measured one (167 crystals), and the shear modulus 4%, mostly too high (57)."}, "notes": ["The constants are the independent ones, in Voigt's notation.", "The first three moduli are a polycrystal's, as Hill's means of Reuss's and Voigt's bounds, and they give the sound speeds and the Debye temperature. The hydrostatic bulk modulus is a single crystal's, in the limit of zero pressure. The minimum conductivity is Cahill's estimate of what vibrations alone would carry in the same solid fully disordered, at high temperature, and isn't the crystal's.", "An elastically stable crystal can still have unstable vibrations.", "The values leave out spin–orbit coupling.", "The remaining notes are on the crystal's structure and ground state.", "In an intermetallic compound, boride, carbide or silicide of a transition metal, the gap in r²SCAN can be too wide as well as too narrow."], "structure": {"cell": {"a": 6.32}, "sites": [["Li", "4a", 0, 0, 0], ["Ta", "4c", 0.25, 0.25, 0.25], ["Os", "4b", 0.5, 0.5, 0.5], ["Sn", "4d", 0.75, 0.75, 0.75]], "relaxed_in": "r²SCAN", "starting_structure": "a calculated one from the Open Quantum Materials Database"}, "values": {"bulk_modulus_GPa": 188, "shear_modulus_GPa": 88.5, "young_modulus_GPa": 229, "poisson_ratio": 0.3, "elastically_stable": true, "elastic_constants_GPa": {"C11": 267, "C12": 148, "C44": 115}, "density_g_per_cm3": 13.1, "hydrostatic_bulk_modulus_GPa": 188, "bulk_modulus_bounds_GPa": [188, 188], "shear_modulus_bounds_GPa": [83.9, 93.0], "universal_anisotropy_index": 0.55, "bulk_over_shear_modulus": 2.12, "young_moduli_along_x_y_z_GPa": [161, 161, 161], "linear_compressibilities_along_x_y_z_per_TPa": [1.78, 1.78, 1.78], "longitudinal_sound_speed_km_per_s": 4.84, "transverse_sound_speed_km_per_s": 2.6, "mean_sound_speed_km_per_s": 2.9, "debye_temperature_K": 345, "minimum_lattice_thermal_conductivity_W_per_m_K": 0.89}, "ground_state": {"method": "r²SCAN", "program": "dft", "energy_above_hull_meV_per_atom": 20, "magnetic_order": "none"}, "run_times": {"this_property": ["r²SCAN relaxation in a fixed cell for the elastic constants, 2 runs (4 atoms, 7×7×7 k-mesh, 4 steps): 15 to 16 s each on 4 vCPUs (Intel Xeon)."]}}